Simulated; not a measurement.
{"formula": "MgPd4Pt", "space_group": "Cmmm", "property": "optical response and colour of a metal", "method": {"name": "r²SCAN", "program": "dft", "known_error": "In our tests on 21 metals, its reflectance near 633 nm missed the measured one by 4 percentage points in the median, but by 19 to 28 in copper, TiN and AuAl₂, and in an earlier test by 38 in VN."}, "notes": ["The spectrum is that of independent particles, without local fields or spin–orbit coupling. The free electrons' damping isn't calculated, but taken as 0.1 eV. The transitions between bands are smeared by 0.1 eV, and their lifetimes, which would smooth peaks and dips, are left out.", "A reflectance is a flat surface's at normal incidence, and the colour is that of its mirror reflection in daylight. They and ε are means over polarisations. The film is free-standing and has that mean ε, and the sunlight is AM1.5G. The sphere is far smaller than the wavelength, and a value for a range is a mean over photon energy.", "The lowest plasmon is taken as the first energy at which ε₁ rises through zero with an ε₂ under 2, or under 5 if that zero is sharp."], "structure": {"cell": {"a": 3.918, "b": 11.72, "c": 3.935}, "sites": [["Mg", "2a", 0, 0, 0], ["Pd", "4i", 0, 0.3356, 0], ["Pd", "4j", 0, 0.167, 0.5], ["Pt", "2c", 0.5, 0, 0.5]], "relaxed_in": "r²SCAN", "starting_structure": "a calculated one from the Alexandria database"}, "values": {"unscreened_plasma_energy_of_free_electrons_eV": 4.53, "least_unscreened_plasma_energy_over_polarisations_eV": 4.22, "polarisation_of_plasmon_and_onset": "along a", "lowest_plasmon_eV": null, "interband_onset_eV": null, "reflectance_percent": {"450 nm": 63, "550 nm": 66, "633 nm": 69, "650 nm": 70}, "permittivity_at_633_nm": {"ε1": -13, "ε2": 20}, "interband_ε2": {"0.5 eV": 107, "0.75 eV": 68, "1 eV": 54, "1.25 eV": 44, "1.5 eV": 32, "2 eV": 19, "3 eV": 11, "5 eV": 4.9}, "plasmonic_quality_−ε1/ε2_at_633_nm": 0.66, "colour_CIELAB": {"L*": 85, "a*": 1, "b*": 3, "C*": 3}, "sunlight_absorbed_by_an_opaque_piece_percent": 29, "daylight_through_a_10_nm_film_percent": 22, "width_of_hyperbolic_range_eV": 0.0, "absorption_of_a_small_sphere_in_water_um2_per_um3": {"400 to 700 nm": 16, "700 to 1350 nm": 3.2}, "mean_interband_ε2_from_800_to_2500_nm": 57}, "ground_state": {"method": "r²SCAN", "program": "dft", "energy_above_hull_meV_per_atom": 3, "magnetic_order": "none"}, "notes_on_the_results": {"notes": ["The free electrons' plasma energy is 4.53 eV (4.8 along a, 4.2 along b and 4.6 along c). The plasmon is given for light polarised along a, where the crystal conducts best. That polarisation's ε₁ first rises through zero at 7.46 eV, but with an ε₂ of 2.3 that is too damped to count as a plasmon. With such a loss a zero counts only if its width is under a fifth of its energy, and this one's width is 3.73 eV. That polarisation has no plasmon up to 24 eV.", "For light polarised along a, the ε₂ of the transitions between bands is already over 1 at 0.3 eV, the lowest energy that is looked at, so no onset is given.", "At 633 nm, depending on the polarisation, it reflects 69% along a, 70% along b and 68% along c, a contrast of 2 points.", "The absorption of a small sphere of it in water has no strong, clear peak between 0.5 and 5 eV, but rises to 104 μm² per μm³ by 5 eV. The sphere's plasmon needs ε₁ near −3.5 and a small ε₂.", "From 7.34 eV to 7.48 eV, ε₁ is negative for one polarisation and positive for another. But to count as hyperbolic it has to be larger in size than ε₂ in both, and no such range is 0.05 eV wide. Within that stretch it comes nearest at 7.40 eV, where ε is −0.08 + 2.3i along a, −0.08 + 2.1i along b and 0.09 + 2.3i along c."]}, "run_times": {"this_property": ["r²SCAN single point with independent-particle optics (6 atoms, 648 k-points, 54 empty bands, k·p interpolation between the k-points): 26 min on 4 vCPUs (AMD EPYC)."]}}